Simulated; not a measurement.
{"material": "amorphous B₀.₅Ga₀.₅O₀.₉₁N₀.₃₉ on Ge", "family": "amorphous insulators on silicon, germanium and other cubic channels", "design": {"channel": "Ge", "host": "B", "guest": "Ga", "share": 0.5, "nitrogen": 0.3}, "what": "one periodic stack of amorphous B₀.₅Ga₀.₅O₀.₉₁N₀.₃₉ and Ge(001), with two interfaces", "formula": "Ga36B36Ge88N32O76", "method": "A stack is periodic, with two abrupt interfaces on Ge(001), and has no native oxide, interlayer, hydrogen or fixed charge. The insulator has just enough extra anions to take the electrons of the faces' cut bonds. The insulator was melted and quenched between the faces by the learned potential PET-MAD, with every mass set to 25 u, under restraints that keep the channel whole, its back bonds free of anions, the anions apart and the film unpolarised. Then r²SCAN relaxed it for up to about eight steps at one k-point, with the channel's inner planes held, and lined up the two sides by the potentials at their atoms. The insulator's edges are medians over 6 cells of the glass alone, which PET-MAD quenched and r²SCAN relaxed. They are from PBE0 with 1/ε∞ of exact exchange, in one snapshot of PET-MAD's zero-point and 300 K vibrations. The channel's edges are HSE06's at r²SCAN's lattice, with the valence edge raised as spin–orbit coupling raises r²SCAN's. The code is our DFT code, but for the channel's lattice and spin–orbit shift and the glass's ε∞, which are VASP's.", "check_against_measurements": {"summary": "This method failed its check, against internal photoemission from one group on 12 channels and photoemission from seven groups on silicon. Between channels, a change in the insulator's conduction edge over the channel's valence edge was 0.68 eV off (root mean square), where 0.5 was allowed and predicting no change gives 0.70. A change of insulator was 0.69 eV off for electrons, against 0.64, and 0.87 for holes, against 0.92. Without silica, both were about twice as far off as predicting no change. Against internal photoemission, the conduction edges of insulators other than silica lay 0.5 eV too low on silicon, on average, and 0.5 eV too high on germanium. Barriers for holes were 0.7 eV too high on average, and Al₂O₃'s and HfO₂'s on silicon 0.9 to 2.3 eV too high. Nine of the alloy channels weren't compared, SiGe among them. The channel's gap, which the barrier for electrons subtracts, is unchecked, as are the density, the permittivity and the bonds.", "properties": {}}, "caveats": ["The potential feels no long-range field, and it sets where the ions near the interface end up, and so the interface's dipole. Melting eight pairs again in r²SCAN moved their mean barriers by up to 0.7 eV, and the standard errors leave that out.", "A stack has a gap if r²SCAN gives it over 0.3 eV at its one k-point. The others are averaged in, and the mean is unsound if they are the majority.", "By our own rule, a cell is partly crystallised if its cations' strongest Bragg peak is over half a perfect crystal's. Glassy ones have 0.15 to 0.4 of it, and some lie between.", "The hybrid's gaps of these glasses can miss those of real films by about 2 eV either way. Silica's is 9.9 eV against a measured 8.9 (Afanas'ev and Stesmans, 2000)."], "this_stack": {"electron_barrier_ev": 1.786, "hole_barrier_ev": 3.055, "r2scan_gap_at_one_k_point_ev": 0.886}, "mean_of_all_stacks": {"electron_barrier_ev": 2.144, "hole_barrier_ev": 2.695, "percent_with_a_gap": 50.0}, "partly_crystallised": false, "strongest_bragg_peak_of_the_cations": 0.18, "mean_atom_of_the_channel_faces": {"bonds_to_insulator_anions": 2.0, "bonds_to_insulator_cations": 0.0, "bonds_along_the_face": 0.0, "share_with_under_four_bonds": 0.0}, "largest_force_left_ev_angstrom": 0.095, "quench_ps": 15.0, "structure_from_learned_potential": {"lattice_angstrom": [[11.361, 0.0, 0.0], [0.0, 11.361, 0.0], [0.0, 0.0, 33.643]], "sites_fractional": [["Ge", 0.0235, 0.0205, 0.4195], ["Ge", 0.239, 0.2283, 0.4282], ["Ge", 0.9721, 0.4837, 0.4282], ["Ge", 0.2525, 0.7591, 0.4159], ["Ge", 0.5172, 0.0378, 0.4302], ["Ge", 0.7482, 0.2176, 0.4255], ["Ge", 0.5447, 0.5346, 0.4161], ["Ge", 0.746, 0.7392, 0.4134], ["Ge", 0.117, 0.365, 0.3855], ["Ge", 0.3837, 0.1361, 0.3816], ["Ge", 0.134, 0.8865, 0.3759], ["Ge", 0.3802, 0.6254, 0.379], ["Ge", 0.6467, 0.3736, 0.3821], ["Ge", 0.8728, 0.119, 0.3775], ["Ge", 0.6151, 0.8873, 0.3835], ["Ge", 0.8932, 0.6243, 0.377], ["Ge", 0.0002, 0.2488, 0.3383], ["Ge", 0.2616, 0.0113, 0.3372], ["Ge", 0.0071, 0.7582, 0.3364], ["Ge", 0.2459, 0.4954, 0.3408], ["Ge", 0.5078, 0.2597, 0.3392], ["Ge", 0.7456, 0.995, 0.3378], ["Ge", 0.5015, 0.7546, 0.3382], ["Ge", 0.7587, 0.5027, 0.3373], ["Ge", 0.125, 0.125, 0.2955], ["Ge", 0.375, 0.375, 0.2955], ["Ge", 0.125, 0.625, 0.2955], ["Ge", 0.375, 0.875, 0.2955], ["Ge", 0.625, 0.125, 0.2955], ["Ge", 0.875, 0.375, 0.2955], ["Ge", 0.625, 0.625, 0.2955], ["Ge", 0.875, 0.875, 0.2955], ["Ge", 0.0, 0.0, 0.2533], ["Ge", 0.25, 0.25, 0.2533], ["Ge", 0.0, 0.5, 0.2533], ["Ge", 0.25, 0.75, 0.2533], ["Ge", 0.5, 0.0, 0.2533], ["Ge", 0.75, 0.25, 0.2533], ["Ge", 0.5, 0.5, 0.2533], ["Ge", 0.75, 0.75, 0.2533], ["Ge", 0.125, 0.375, 0.2111], ["Ge", 0.375, 0.125, 0.2111], ["Ge", 0.125, 0.875, 0.2111], ["Ge", 0.375, 0.625, 0.2111], ["Ge", 0.625, 0.375, 0.2111], ["Ge", 0.875, 0.125, 0.2111], ["Ge", 0.625, 0.875, 0.2111], ["Ge", 0.875, 0.625, 0.2111], ["Ge", 0.0, 0.25, 0.1688], ["Ge", 0.25, 0.0, 0.1688], ["Ge", 0.0, 0.75, 0.1688], ["Ge", 0.25, 0.5, 0.1688], ["Ge", 0.5, 0.25, 0.1688], ["Ge", 0.75, 0.0, 0.1688], ["Ge", 0.5, 0.75, 0.1688], ["Ge", 0.75, 0.5, 0.1688], ["Ge", 0.125, 0.125, 0.1266], ["Ge", 0.375, 0.375, 0.1266], ["Ge", 0.125, 0.625, 0.1266], ["Ge", 0.375, 0.875, 0.1266], ["Ge", 0.625, 0.125, 0.1266], ["Ge", 0.875, 0.375, 0.1266], ["Ge", 0.625, 0.625, 0.1266], ["Ge", 0.875, 0.875, 0.1266], ["Ge", 0.0069, 0.0001, 0.0833], ["Ge", 0.2589, 0.2397, 0.0813], ["Ge", 0.0056, 0.4948, 0.0843], ["Ge", 0.2417, 0.7556, 0.0846], ["Ge", 0.5032, 0.9971, 0.0846], ["Ge", 0.7519, 0.2474, 0.0843], ["Ge", 0.5072, 0.4919, 0.0837], ["Ge", 0.7515, 0.7449, 0.0853], ["Ge", 0.123, 0.3594, 0.0419], ["Ge", 0.3931, 0.1138, 0.0361], ["Ge", 0.1298, 0.8829, 0.0366], ["Ge", 0.3691, 0.6207, 0.0503], ["Ge", 0.6306, 0.3634, 0.0385], ["Ge", 0.8753, 0.1193, 0.0431], ["Ge", 0.6232, 0.8659, 0.0445], ["Ge", 0.8801, 0.6238, 0.0443], ["Ge", 0.9753, 0.262, 0.9982], ["Ge", 0.2936, 0.9667, 0.9913], ["Ge", 0.9633, 0.7824, 0.0021], ["Ge", 0.2454, 0.5024, 0.0084], ["Ge", 0.5553, 0.2021, 0.9925], ["Ge", 0.7559, 0.9808, 0.0038], ["Ge", 0.4789, 0.7465, 0.0076], ["Ge", 0.7774, 0.4815, 0.0008], ["Ga", 0.8027, 0.3304, 0.7059], ["O", 0.072, 0.8848, 0.562], ["Ga", 0.1504, 0.5138, 0.6126], ["O", 0.3634, 0.9556, 0.6727], ["B", 0.6417, 0.862, 0.8114], ["N", 0.3262, 0.8795, 0.8866], ["Ga", 0.2116, 0.023, 0.651], ["N", 0.3173, 0.2768, 0.4733], ["Ga", 0.1138, 0.1865, 0.571], ["N", 0.4752, 0.626, 0.8438], ["O", 0.9933, 0.2565, 0.6056], ["O", 0.151, 0.3408, 0.5528], ["O", 0.7837, 0.1513, 0.7908], ["Ga", 0.8719, 0.642, 0.4943], ["O", 0.9042, 0.7801, 0.8134], ["O", 0.7942, 0.9217, 0.6029], ["O", 0.852, 0.5178, 0.4594], ["N", 0.6768, 0.097, 0.9745], ["B", 0.5216, 0.8624, 0.7525], ["N", 0.1624, 0.057, 0.5977], ["O", 0.0652, 0.6251, 0.8369], ["O", 0.3638, 0.4884, 0.8888], ["B", 0.6917, 0.7135, 0.7506], ["Ga", 0.8056, 0.7822, 0.931], ["B", 0.7476, 0.1433, 0.9419], ["N", 0.7788, 0.1673, 0.5441], ["O", 0.9924, 0.0233, 0.8288], ["B", 0.1219, 0.5263, 0.8209], ["O", 0.1382, 0.6074, 0.9917], ["O", 0.6918, 0.7671, 0.5763], ["N", 0.9455, 0.0383, 0.7586], ["B", 0.3204, 0.9372, 0.4748], ["O", 0.7357, 0.5714, 0.9582], ["Ga", 0.0707, 0.7778, 0.8154], ["N", 0.5684, 0.307, 0.8739], ["B", 0.729, 0.065, 0.8123], ["B", 0.7973, 0.8044, 0.5928], ["Ga", 0.194, 0.4468, 0.896], ["Ga", 0.8397, 0.1997, 0.5966], ["O", 0.5534, 0.6437, 0.5464], ["B", 0.1696, 0.7584, 0.6398], ["O", 0.7038, 0.7728, 0.8365], ["B", 0.8531, 0.8919, 0.4764], ["O", 0.8705, 0.3048, 0.8486], ["N", 0.6483, 0.3378, 0.6874], ["O", 0.7683, 0.9371, 0.4985], ["Ga", 0.9058, 0.2304, 0.5113], ["B", 0.8884, 0.3559, 0.8126], ["N", 0.9423, 0.3776, 0.5329], ["N", 0.5098, 0.2776, 0.9467], ["O", 0.0965, 0.0741, 0.6906], ["O", 0.682, 0.0979, 0.8483], ["N", 0.0904, 0.5507, 0.9201], ["Ga", 0.1847, 0.162, 0.9334], ["O", 0.8357, 0.4645, 0.733], ["O", 0.1221, 0.3334, 0.7162], ["Ga", 0.4269, 0.1439, 0.6011], ["Ga", 0.9246, 0.023, 0.7031], ["Ga", 0.0767, 0.9727, 0.5137], ["N", 0.4159, 0.0201, 0.4727], ["B", 0.2763, 0.6115, 0.6853], ["O", 0.3081, 0.465, 0.9634], ["O", 0.9987, 0.7075, 0.9553], ["Ga", 0.4004, 0.4464, 0.6551], ["O", 0.7519, 0.7565, 0.7191], ["O", 0.7127, 0.9555, 0.798], ["N", 0.4309, 0.3159, 0.6846], ["O", 0.5058, 0.4772, 0.4635], ["Ga", 0.4216, 0.7808, 0.8542], ["O", 0.2439, 0.7726, 0.8334], ["O", 0.0324, 0.1272, 0.5265], ["N", 0.611, 0.8065, 0.6668], ["O", 0.5415, 0.6287, 0.9787], ["B", 0.8075, 0.9799, 0.6378], ["Ga", 0.5697, 0.5084, 0.5134], ["N", 0.4539, 0.942, 0.7384], ["N", 0.3502, 0.1292, 0.717], ["O", 0.8893, 0.7323, 0.5976], ["B", 0.8596, 0.1296, 0.7601], ["N", 0.3141, 0.4799, 0.6089], ["O", 0.1062, 0.8873, 0.8662], ["O", 0.2476, 0.2954, 0.9113], ["Ga", 0.6059, 0.6361, 0.8117], ["N", 0.4109, 0.4705, 0.5359], ["O", 0.8362, 0.7804, 0.4585], ["N", 0.0886, 0.4067, 0.6487], ["B", 0.0095, 0.9813, 0.7888], ["O", 0.1311, 0.6799, 0.437], ["O", 0.4379, 0.728, 0.6158], ["O", 0.547, 0.5156, 0.6301], ["O", 0.4939, 0.0031, 0.6021], ["Ga", 0.1771, 0.1691, 0.7255], ["O", 0.8646, 0.2467, 0.4592], ["B", 0.2262, 0.8508, 0.8638], ["O", 0.0647, 0.5258, 0.5656], ["O", 0.8454, 0.1785, 0.7229], ["Ga", 0.3971, 0.1583, 0.504], ["B", 0.1662, 0.5817, 0.4578], ["O", 0.338, 0.2036, 0.5582], ["O", 0.3882, 0.8448, 0.9795], ["O", 0.0384, 0.0642, 0.8969], ["N", 0.2761, 0.0299, 0.9413], ["O", 0.1481, 0.4326, 0.8443], ["N", 0.8679, 0.731, 0.8832], ["B", 0.5421, 0.3145, 0.7088], ["O", 0.4459, 0.4148, 0.828], ["Ga", 0.5141, 0.0644, 0.8496], ["O", 0.6646, 0.3809, 0.522], ["O", 0.1251, 0.1203, 0.4417], ["N", 0.0336, 0.1859, 0.9537], ["Ga", 0.9916, 0.632, 0.8876], ["B", 0.6718, 0.6744, 0.5525], ["N", 0.4517, 0.194, 0.8219], ["O", 0.2156, 0.5104, 0.6952], ["Ga", 0.5326, 0.6649, 0.6571], ["B", 0.3703, 0.2079, 0.6815], ["B", 0.1241, 0.9379, 0.5952], ["Ga", 0.4023, 0.2104, 0.7691], ["B", 0.9659, 0.1132, 0.9273], ["B", 0.043, 0.9942, 0.8634], ["O", 0.0843, 0.4976, 0.4661], ["O", 0.2813, 0.5674, 0.4655], ["N", 0.5979, 0.7876, 0.7723], ["B", 0.3566, 0.9851, 0.9093], ["N", 0.6448, 0.1199, 0.4512], ["B", 0.0818, 0.616, 0.9564], ["Ga", 0.0221, 0.7161, 0.5679], ["Ga", 0.6363, 0.3684, 0.6343], ["O", 0.891, 0.326, 0.6605], ["O", 0.8848, 0.382, 0.9808], ["N", 0.8485, 0.8706, 0.9761], ["N", 0.7134, 0.241, 0.9201], ["B", 0.7882, 0.5028, 0.7671], ["N", 0.7512, 0.5993, 0.5307], ["O", 0.8306, 0.0979, 0.6378], ["B", 0.5926, 0.2753, 0.9146], ["B", 0.0496, 0.4171, 0.5484], ["O", 0.2252, 0.2335, 0.7737], ["B", 0.4851, 0.3026, 0.8415], ["O", 0.09, 0.8959, 0.7803], ["O", 0.9748, 0.3187, 0.7877], ["Ga", 0.4893, 0.8845, 0.636], ["O", 0.9656, 0.9485, 0.4699], ["O", 0.7533, 0.3557, 0.5954], ["N", 0.7049, 0.602, 0.7697], ["Ga", 0.7302, 0.2569, 0.8652], ["Ga", 0.3891, 0.3701, 0.931], ["O", 0.5326, 0.2862, 0.7476], ["Ga", 0.6334, 0.2559, 0.5549], ["O", 0.1399, 0.5199, 0.7814], ["Ga", 0.8006, 0.4473, 0.5467], ["Ga", 0.3517, 0.4353, 0.4833], ["Ga", 0.4283, 0.5898, 0.5813], ["O", 0.8117, 0.4491, 0.8034], ["Ga", 0.1213, 0.362, 0.7735], ["B", 0.1377, 0.4185, 0.687], ["O", 0.5312, 0.8983, 0.8325], ["B", 0.9903, 0.3292, 0.64], ["O", 0.453, 0.0478, 0.8994], ["O", 0.5391, 0.2694, 0.6009], ["O", 0.1315, 0.6778, 0.6111], ["O", 0.3316, 0.8353, 0.4527], ["Ga", 0.3186, 0.3666, 0.5652], ["B", 0.4281, 0.509, 0.8535], ["B", 0.7241, 0.8324, 0.6878], ["O", 0.3986, 0.5932, 0.6857], ["O", 0.226, 0.713, 0.6734], ["O", 0.6383, 0.6465, 0.4361], ["O", 0.9978, 0.7144, 0.515], ["N", 0.1505, 0.8767, 0.6321], ["B", 0.829, 0.7627, 0.8433], ["O", 0.5466, 0.1416, 0.5282], ["O", 0.6493, 0.7482, 0.9343], ["Ga", 0.6877, 0.077, 0.5052], ["N", 0.8082, 0.9246, 0.6767], ["B", 0.6401, 0.6486, 0.9563], ["B", 0.3899, 0.0034, 0.7097], ["O", 0.2282, 0.9615, 0.4995], ["O", 0.3227, 0.1706, 0.6458], ["O", 0.8513, 0.0832, 0.9301]]}, "structure_after_r2scan": {"lattice_angstrom": [[11.361, 0.0, 0.0], [0.0, 11.361, 0.0], [0.0, 0.0, 33.643]], "sites_fractional": [["Ge", 0.0161, 0.021, 0.4185], ["Ge", 0.2277, 0.2291, 0.4269], ["Ge", 0.9677, 0.4951, 0.4269], ["Ge", 0.2499, 0.7621, 0.4142], ["Ge", 0.5049, 0.0394, 0.4294], ["Ge", 0.7384, 0.2159, 0.4248], ["Ge", 0.5354, 0.5334, 0.4162], ["Ge", 0.7341, 0.738, 0.4142], ["Ge", 0.1061, 0.3661, 0.3859], ["Ge", 0.376, 0.1388, 0.381], ["Ge", 0.1288, 0.8889, 0.3756], ["Ge", 0.3743, 0.6251, 0.3784], ["Ge", 0.641, 0.3755, 0.3826], ["Ge", 0.8652, 0.119, 0.3775], ["Ge", 0.6079, 0.8871, 0.3844], ["Ge", 0.8832, 0.63, 0.3769], ["Ge", 0.9968, 0.246, 0.3378], ["Ge", 0.2595, 0.0108, 0.3364], ["Ge", 0.0046, 0.7569, 0.3361], ["Ge", 0.2414, 0.4931, 0.3404], ["Ge", 0.5054, 0.2589, 0.3387], ["Ge", 0.7419, 0.9917, 0.3375], ["Ge", 0.4995, 0.7524, 0.3378], ["Ge", 0.7561, 0.5011, 0.337], ["Ge", 0.125, 0.125, 0.2955], ["Ge", 0.375, 0.375, 0.2955], ["Ge", 0.125, 0.625, 0.2955], ["Ge", 0.375, 0.875, 0.2955], ["Ge", 0.625, 0.125, 0.2955], ["Ge", 0.875, 0.375, 0.2955], ["Ge", 0.625, 0.625, 0.2955], ["Ge", 0.875, 0.875, 0.2955], ["Ge", 0.0, 0.0, 0.2533], ["Ge", 0.25, 0.25, 0.2533], ["Ge", 0.0, 0.5, 0.2533], ["Ge", 0.25, 0.75, 0.2533], ["Ge", 0.5, 0.0, 0.2533], ["Ge", 0.75, 0.25, 0.2533], ["Ge", 0.5, 0.5, 0.2533], ["Ge", 0.75, 0.75, 0.2533], ["Ge", 0.125, 0.375, 0.2111], ["Ge", 0.375, 0.125, 0.2111], ["Ge", 0.125, 0.875, 0.2111], ["Ge", 0.375, 0.625, 0.2111], ["Ge", 0.625, 0.375, 0.2111], ["Ge", 0.875, 0.125, 0.2111], ["Ge", 0.625, 0.875, 0.2111], ["Ge", 0.875, 0.625, 0.2111], ["Ge", 0.0, 0.25, 0.1688], ["Ge", 0.25, 0.0, 0.1688], ["Ge", 0.0, 0.75, 0.1688], ["Ge", 0.25, 0.5, 0.1688], ["Ge", 0.5, 0.25, 0.1688], ["Ge", 0.75, 0.0, 0.1688], ["Ge", 0.5, 0.75, 0.1688], ["Ge", 0.75, 0.5, 0.1688], ["Ge", 0.125, 0.125, 0.1266], ["Ge", 0.375, 0.375, 0.1266], ["Ge", 0.125, 0.625, 0.1266], ["Ge", 0.375, 0.875, 0.1266], ["Ge", 0.625, 0.125, 0.1266], ["Ge", 0.875, 0.375, 0.1266], ["Ge", 0.625, 0.625, 0.1266], ["Ge", 0.875, 0.875, 0.1266], ["Ge", 0.0066, 0.0017, 0.0834], ["Ge", 0.2572, 0.2424, 0.0819], ["Ge", 0.0025, 0.4983, 0.0849], ["Ge", 0.241, 0.7558, 0.0848], ["Ge", 0.5001, 0.999, 0.0848], ["Ge", 0.7499, 0.2501, 0.0848], ["Ge", 0.5031, 0.4947, 0.0836], ["Ge", 0.7482, 0.7474, 0.0856], ["Ge", 0.1212, 0.364, 0.0427], ["Ge", 0.3894, 0.117, 0.0363], ["Ge", 0.1285, 0.8829, 0.0364], ["Ge", 0.3663, 0.6232, 0.0482], ["Ge", 0.6271, 0.3663, 0.039], ["Ge", 0.8747, 0.1232, 0.0439], ["Ge", 0.6216, 0.8702, 0.0441], ["Ge", 0.8755, 0.6263, 0.0445], ["Ge", 0.9745, 0.2662, 0.9998], ["Ge", 0.2895, 0.9715, 0.9915], ["Ge", 0.9579, 0.787, 0.004], ["Ge", 0.2353, 0.5087, 0.0069], ["Ge", 0.5492, 0.2086, 0.9934], ["Ge", 0.7533, 0.9899, 0.0047], ["Ge", 0.4766, 0.7534, 0.0068], ["Ge", 0.7741, 0.4827, 0.0018], ["Ga", 0.7888, 0.3391, 0.7052], ["O", 0.0608, 0.8902, 0.5618], ["Ga", 0.1329, 0.5185, 0.6116], ["O", 0.3521, 0.9591, 0.6728], ["B", 0.6323, 0.8714, 0.8111], ["N", 0.3173, 0.8902, 0.8867], ["Ga", 0.2008, 0.0258, 0.651], ["N", 0.3037, 0.2773, 0.4723], ["Ga", 0.1009, 0.1852, 0.5701], ["N", 0.4677, 0.6356, 0.8452], ["O", 0.9839, 0.2587, 0.6057], ["O", 0.1369, 0.3391, 0.5516], ["O", 0.7737, 0.1609, 0.7904], ["Ga", 0.8695, 0.6413, 0.4945], ["O", 0.8978, 0.7967, 0.8131], ["O", 0.7514, 0.9318, 0.6046], ["O", 0.8466, 0.5193, 0.4588], ["N", 0.6719, 0.1058, 0.9757], ["B", 0.5096, 0.8679, 0.753], ["N", 0.1571, 0.0595, 0.5969], ["O", 0.0571, 0.6351, 0.8335], ["O", 0.3567, 0.4956, 0.8891], ["B", 0.6795, 0.7186, 0.7508], ["Ga", 0.8138, 0.7887, 0.9324], ["B", 0.7411, 0.1526, 0.943], ["N", 0.7667, 0.1642, 0.5454], ["O", 0.9856, 0.0402, 0.8275], ["B", 0.1155, 0.5343, 0.8193], ["O", 0.1229, 0.6096, 0.9908], ["O", 0.6751, 0.7745, 0.5706], ["N", 0.9376, 0.0518, 0.7571], ["B", 0.3118, 0.9345, 0.4733], ["O", 0.7303, 0.5662, 0.9588], ["Ga", 0.0645, 0.7916, 0.8139], ["N", 0.5589, 0.3129, 0.8749], ["B", 0.7189, 0.0747, 0.8117], ["B", 0.7708, 0.8189, 0.5912], ["Ga", 0.1872, 0.4558, 0.8963], ["Ga", 0.8302, 0.2014, 0.5976], ["O", 0.5531, 0.6263, 0.547], ["B", 0.1521, 0.7608, 0.6391], ["O", 0.6972, 0.7851, 0.8365], ["B", 0.8453, 0.892, 0.475], ["O", 0.8631, 0.3112, 0.8489], ["N", 0.634, 0.3453, 0.6872], ["O", 0.7617, 0.9408, 0.4966], ["Ga", 0.8937, 0.2248, 0.5115], ["B", 0.8775, 0.3615, 0.8125], ["N", 0.9286, 0.3727, 0.5321], ["N", 0.5014, 0.2845, 0.9479], ["O", 0.0872, 0.079, 0.6899], ["O", 0.6741, 0.1063, 0.8483], ["N", 0.0802, 0.5615, 0.9184], ["Ga", 0.1795, 0.1701, 0.933], ["O", 0.8205, 0.4724, 0.7327], ["O", 0.1091, 0.3353, 0.7159], ["Ga", 0.4097, 0.1474, 0.6008], ["Ga", 0.9086, 0.0351, 0.7011], ["Ga", 0.0674, 0.9692, 0.5123], ["N", 0.4015, 0.023, 0.4717], ["B", 0.2612, 0.6128, 0.6843], ["O", 0.2893, 0.4647, 0.9613], ["O", 0.9799, 0.7095, 0.9563], ["Ga", 0.3859, 0.449, 0.6533], ["O", 0.7351, 0.7568, 0.7179], ["O", 0.7005, 0.9664, 0.7968], ["N", 0.4167, 0.3215, 0.6844], ["O", 0.4923, 0.4692, 0.4624], ["Ga", 0.4123, 0.7907, 0.8541], ["O", 0.2351, 0.7861, 0.8331], ["O", 0.02, 0.1225, 0.5261], ["N", 0.5953, 0.808, 0.6658], ["O", 0.5387, 0.6343, 0.9783], ["B", 0.7894, 0.9825, 0.6388], ["Ga", 0.5435, 0.4957, 0.5137], ["N", 0.4405, 0.9462, 0.7389], ["N", 0.34, 0.1338, 0.7171], ["O", 0.8704, 0.7588, 0.5982], ["B", 0.8489, 0.1403, 0.7594], ["N", 0.2976, 0.4843, 0.6078], ["O", 0.0981, 0.9034, 0.8651], ["O", 0.2406, 0.3007, 0.9087], ["Ga", 0.5987, 0.6448, 0.8134], ["N", 0.3869, 0.4751, 0.5341], ["O", 0.827, 0.7794, 0.4583], ["N", 0.0744, 0.4118, 0.6489], ["B", 0.0019, 0.996, 0.7877], ["O", 0.1251, 0.6907, 0.4365], ["O", 0.4252, 0.7305, 0.6135], ["O", 0.5322, 0.5173, 0.6289], ["O", 0.4743, 0.0058, 0.6007], ["Ga", 0.1656, 0.1723, 0.7254], ["O", 0.8531, 0.2346, 0.4596], ["B", 0.2173, 0.8646, 0.8636], ["O", 0.0464, 0.5222, 0.5654], ["O", 0.8291, 0.187, 0.7221], ["Ga", 0.3862, 0.1612, 0.5029], ["B", 0.1598, 0.5914, 0.4565], ["O", 0.3275, 0.209, 0.5572], ["O", 0.3871, 0.8528, 0.9787], ["O", 0.03, 0.0793, 0.896], ["N", 0.2704, 0.0381, 0.942], ["O", 0.1412, 0.4444, 0.8442], ["N", 0.8642, 0.7433, 0.8822], ["B", 0.5276, 0.3233, 0.7087], ["O", 0.4414, 0.4245, 0.8285], ["Ga", 0.5059, 0.0734, 0.8498], ["O", 0.6504, 0.3815, 0.523], ["O", 0.1183, 0.1182, 0.4411], ["N", 0.0298, 0.1934, 0.9545], ["Ga", 0.9856, 0.6404, 0.8839], ["B", 0.6689, 0.6703, 0.5511], ["N", 0.4437, 0.2029, 0.8218], ["O", 0.2032, 0.5118, 0.6956], ["Ga", 0.5168, 0.667, 0.6556], ["B", 0.3581, 0.2128, 0.6817], ["B", 0.1151, 0.9419, 0.5948], ["Ga", 0.3911, 0.2165, 0.7691], ["B", 0.9601, 0.1244, 0.9278], ["B", 0.0351, 0.0104, 0.8623], ["O", 0.0779, 0.5083, 0.4657], ["O", 0.2756, 0.5724, 0.4617], ["N", 0.5883, 0.7951, 0.7728], ["B", 0.3497, 0.9944, 0.9095], ["N", 0.6326, 0.1203, 0.4503], ["B", 0.066, 0.6201, 0.9555], ["Ga", 0.0001, 0.7293, 0.5685], ["Ga", 0.6218, 0.3704, 0.6337], ["O", 0.8774, 0.3278, 0.6596], ["O", 0.883, 0.3848, 0.9826], ["N", 0.8494, 0.8819, 0.9778], ["N", 0.7051, 0.2489, 0.9209], ["B", 0.7755, 0.5085, 0.7676], ["N", 0.7601, 0.6022, 0.5341], ["O", 0.8358, 0.0945, 0.6383], ["B", 0.5838, 0.2818, 0.9156], ["B", 0.0342, 0.4142, 0.548], ["O", 0.2135, 0.2366, 0.7738], ["B", 0.4776, 0.311, 0.8416], ["O", 0.0838, 0.9118, 0.7796], ["O", 0.9634, 0.3257, 0.7872], ["Ga", 0.4769, 0.8879, 0.6348], ["O", 0.9581, 0.9475, 0.468], ["O", 0.7407, 0.3537, 0.5954], ["N", 0.6962, 0.61, 0.7713], ["Ga", 0.7228, 0.2637, 0.8661], ["Ga", 0.381, 0.374, 0.93], ["O", 0.5179, 0.2971, 0.7477], ["Ga", 0.6229, 0.2535, 0.5557], ["O", 0.1339, 0.5229, 0.7799], ["Ga", 0.7893, 0.446, 0.5458], ["Ga", 0.3328, 0.4362, 0.4808], ["Ga", 0.4144, 0.5928, 0.5802], ["O", 0.798, 0.4521, 0.8034], ["Ga", 0.1106, 0.3657, 0.7731], ["B", 0.1242, 0.4214, 0.687], ["O", 0.522, 0.9074, 0.8325], ["B", 0.9784, 0.3324, 0.6398], ["O", 0.4462, 0.0571, 0.8997], ["O", 0.5263, 0.2695, 0.6011], ["O", 0.1076, 0.6815, 0.6109], ["O", 0.333, 0.8349, 0.4506], ["Ga", 0.2993, 0.3707, 0.5642], ["B", 0.4215, 0.5179, 0.8541], ["B", 0.707, 0.834, 0.6871], ["O", 0.3837, 0.5965, 0.6838], ["O", 0.2084, 0.7128, 0.6721], ["O", 0.628, 0.6445, 0.4372], ["O", 0.9903, 0.7231, 0.5152], ["N", 0.139, 0.88, 0.6317], ["B", 0.8226, 0.7768, 0.8429], ["O", 0.5359, 0.1449, 0.5265], ["O", 0.6583, 0.7529, 0.9378], ["Ga", 0.6771, 0.0782, 0.5042], ["N", 0.7895, 0.9291, 0.6774], ["B", 0.6416, 0.651, 0.9576], ["B", 0.3781, 0.0072, 0.7097], ["O", 0.2166, 0.9479, 0.4976], ["O", 0.31, 0.1752, 0.646], ["O", 0.8458, 0.094, 0.9315]]}, "definitions": "The barrier for holes is the channel's valence edge less the insulator's, and that for electrons is the insulator's conduction edge less the channel's. By our own rule, the glass's valence edge passes over one filled level for every 20 anions, which in oxides usually puts it 0.2 to 0.7 eV under the highest, and with nitrogen can put it further. Its conduction edge passes over up to as many empty levels that are spread over fewer than ten atoms.", "run_times": ["r²SCAN and HSE06 on the channel's crystal in our DFT code (8 atoms): 44 s on 16 vCPUs (Intel Xeon).", "melt, quench and vibrations of the glass with PET-MAD, 6 runs (134 atoms): 4,200 to 6,665 s each on 4 vCPUs (AMD EPYC).", "r²SCAN relaxation of the glass in our DFT code, 6 runs (134 atoms): 223 to 1,014 s each on 16 vCPUs (AMD EPYC, Intel Xeon).", "levels of the glass in our DFT code, once with HSE06 and twice with dielectric-dependent PBE0, 6 runs (134 atoms): 351 to 719 s each on 16 vCPUs (AMD EPYC, Intel Xeon).", "melt and quench of the insulator on the channel with PET-MAD, 10 runs (268 atoms): 950 to 1,632 s each on 16 vCPUs (AMD EPYC, Intel Xeon).", "r²SCAN relaxation of the stack in our DFT code, 10 runs (268 atoms): 263 to 537 s each on 16 vCPUs (AMD EPYC, Intel Xeon)."]}